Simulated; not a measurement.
{"formula": "W5B21", "space_group": "P6_3/m", "property": "the elastic constants, and the bulk, shear and Young's moduli", "method": {"name": "small strains, starting from the crystal as relaxed in LDA", "program": "our DFT code", "run_in": "LDA", "as_run": ["Our DFT code strained the relaxed crystal, in LDA."], "by_quantity": ["elastic constant C₁₁, elastic constant C₁₂, elastic constant C₁₃, elastic constant C₃₃, elastic constant C₄₄, elastic constant C₆₆: LDA; in the model cell's axes, which needn't be the real crystal's"], "in_general": "The cell is strained slightly along each independent direction, its atoms are relaxed, and the elastic constants are read from the stresses, in the ground state's own method and magnetic order. The moduli are Hill's means for a dense polycrystal at 0 K. They say how a perfect crystal gives at first, and nothing of when it yields or breaks. Our DFT code, VASP or ABINIT gives the forces and stresses, and our own scripts fit the constants to them. Outside our DFT code they also relax the atoms, and they correct VASP's stress for its cutoff.", "caveats": ["The compound usually called WB₄ is really about WB₄.₂, with triangles of B in place of a third of the W on one site, at random. This is an ordered model of it. Stoichiometric WB₄, made under high pressure, is calculated apart."]}, "notes": ["Our DFT code strained the relaxed crystal, in LDA."], "values": {"bulk_modulus_in_GPa": 306, "shear_modulus_in_GPa": 258, "Young's_modulus_in_GPa": 605}, "structure": {"cell": {"a": 8.896, "c": 6.276}, "sites": [["W", "2a", 0, 0, 0.25], ["W", "2c", "1/3", "2/3", 0.25], ["W", "6h", -0.002, 0.3349, 0.25], ["B", "6h", 0.5478, 0.3361, 0.25], ["B", "12i", 0.1107, 0.2226, 0.0019], ["B", "12i", 0.111, 0.5539, -0.0047], ["B", "12i", 0.2196, 0.444, -0.0036]], "relaxed_in": "LDA", "starting_structure": "a guess, made by ordering the partly filled sites of the structure that Lech et al. measured in 2015"}, "notes_on_the_results": {"notes": ["Elastic constants in GPa (atoms relaxed under strains of about 2%, x along a and y in the plane of a and b): C₁₁ = 649, C₁₂ = 121, C₁₃ = 161, C₃₃ = 573, C₄₄ = 279.", "A polycrystal, by Hill's mean: bulk modulus 306 GPa, shear modulus 258 GPa, Young's modulus 605 GPa, Poisson's ratio 0.17."]}, "run_times": {"this_calculation": ["Our DFT code, LDA relaxation in a fixed cell for the elastic constants, 4 runs (52 atoms, 704 k-points): from 2.2 min (5 steps) to 8.7 min (6 steps) on 16 vCPUs (AMD EPYC), summing to 21 min."]}}